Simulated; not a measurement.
{"formula": "VMn2Zn", "space_group": "P4/mmm", "property": "altermagnetism and spin splitting", "method": {"name": "r²SCAN", "program": "dft", "known_error": "Its classing of a given order agreed with a second analysis for all 137 antiferromagnets in our tests, so it is as sure as the calculated order and structure."}, "notes": ["In the calculated order, spins are opposed in all of the Mn–V pairs at 2.63 Å and in none of the Mn–Mn pairs at 2.81 Å. The real crystal's pattern can be another.", "The remaining notes are on the crystal's structure and ground state.", "r²SCAN can give a metal moments that are too large, or that the real one lacks, and can choose the wrong order.", "r²SCAN's large moments on Mn made several metals' volumes over 5% too large in our tests."], "values": {"is_altermagnet": false, "largest_spin_moment_within_a_sphere_μB": 3.58}, "structure": {"cell": {"a": 3.136, "c": 5.72}, "sites": [["V", "1a", 0, 0, 0], ["Mn", "2h", 0.5, 0.5, 0.2457], ["Zn", "1b", 0, 0, 0.5]], "relaxed_in": "r²SCAN", "starting_structure": "a calculated one from the Alexandria database"}, "ground_state": {"method": "r²SCAN", "program": "dft", "energy_above_hull_meV_per_atom": 0, "magnetic_order": "antiferromagnetic"}, "notes_on_the_results": {"notes": ["It isn't an altermagnet, since a translation takes one spin's atoms to the other's, which makes the two spins' bands the same at every k-point. None of the orders that were searched is one."]}}